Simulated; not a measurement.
{"material": "amorphous SiO₂/largely crystalline HfO₂ with an oxide layer of 75% Be and 25% Th", "family": "dipole layers between amorphous silica and largely crystalline hafnia", "design": {"dopant": "Be", "codopant": "Th", "share": 25}, "added_cations_1e14_per_cm2": {"Be": 5.44, "Th": 1.81}, "method": "Learned potentials made this structure. NEP89 quenched the two films, and PET-MAD relaxed them, and then, with every mass set to 25 u, melted the middle of the stack at 5000 K, held it at 3200 K for 4.5 ps, cooled it to 1400 K in 9 ps and then to 100 K, and relaxed it. r²SCAN at 500 eV (PAW, Γ point, dipole correction) then relaxed it for up to 12 steps, towards 0.12 eV/Å. Atoms tagged 0 stayed where the potentials put them, and those tagged 2 moved as one body. The undoped stacks' and crystalline oxides' values were calculated beforehand in the DFT code, with the same PAW files. A threshold shift is the vacuum step of a blank, which is the same stack with a layer of HfO₂, less this stack's.", "check_against_measurements": "This method missed its check: for six elements, differences between mean shifts were 0.32 V off, where 0.25 was allowed and predicting no change gives 0.44. That supports a large change's direction, and not its size. The other quantities are unchecked. No measured shift was compared for Be. No measured shift was compared for Th.", "limits": "There is no silicon channel, gate metal or fixed charge, and the layer was put at the interface by hand. The potentials have no explicit long-range electrostatics. PET-MAD's energies favour large dipoles more than r²SCAN's do, so it probably exaggerates differences between layers. The slab's free faces can set its gap. The melt's height is fixed by an assumed volume for each oxide, which the added thickness mostly repeats.", "note": "This is one small glass. Its step scatters from glass to glass by 0.6 to 1.2 V, depending on the layer, so only the mean of many is a prediction. A state's shares are as the DFT code divides it among the atoms, and another division would give other shares.", "zero_of_the_shifts": "The blank only adds HfO₂ to HfO₂, which should shift nothing, yet its vacuum step lies 0.26 ± 0.05 V from that of the stack with no layer, for an unknown cause. So the zero of these shifts is unsure by about that much, and those from the blank were mostly more negative than the measured ones. This layer's mean shift is negative from the blank and positive from the stack with no layer, so the calculation doesn't show which way it moves a threshold.", "threshold_shift_of_all_cells_V": {"mean": -0.109, "standard_error": 0.065, "cells": 127, "mean_from_the_stack_with_no_layer": 0.157}, "r2SCAN": {"vacuum_step_hafnia_less_silica_eV": -2.252, "slab_gap_eV": 4.466, "highest_filled_state_shares": {"Si": 0.02, "O": 0.95, "Hf": 0.0, "Be": 0.02, "Th": 0.0}, "lowest_empty_state_shares": {"Si": 0.0, "O": 0.4, "Hf": 0.52, "Be": 0.01, "Th": 0.07}, "threshold_shift_V": 0.558, "largest_force_left_eV_per_angstrom": 0.136, "dopants": {"Be": {"effective_coordination_number": 3.17, "oxygen_bond_angstrom": 1.576, "share_of_its_oxygens_on_Si": 0.5, "share_of_its_oxygens_on_Hf": 0.5}, "Th": {"effective_coordination_number": 5.85, "oxygen_bond_angstrom": 2.332, "share_of_its_oxygens_on_Si": 0.42, "share_of_its_oxygens_on_Hf": 0.67}}, "Si_O_Si_bridges": 42, "oxygens_on_one_Si": 12, "O_O_bonds": 0}, "structure_from_the_learned_potentials": {"cell_angstrom": [10.5, 10.5, 28.0], "elements": "Si O O O O O Si O O O O O Si Si O Si O O O Si O O O Si O Si Si Si O O Si Si O Si Si Si O O O Si Si O Si O O Si O O O O O Si O Si O O O O Si O Si O Si O O O O O O O O O O O O O O O Hf Hf O O O O O Hf Hf Hf Hf O O O O O O O Hf O Hf Hf O Hf O Hf Hf O O O O O Hf O O O O O O Hf O O O Hf O O Hf Hf O Hf O O Hf O Hf Hf O Hf O O O O O O Hf Hf O Be O O O O Th Be O Be Be O O Be O Th Be O", "tags": "110111110011111110000100100001110110001000001000001010101010001011100111111222121221212111212211212222212221112112122112121111122212212211122211111111111111111111", "positions_angstrom": [[9.481, 2.302, 11.276], [2.453, 6.539, 12.939], [5.498, 1.942, 7.656], [6.171, 6.133, 13.749], [8.263, 1.174, 11.398], [3.641, 7.76, 9.872], [2.512, 6.758, 9.298], [1.864, 2.262, 14.464], [8.62, 5.064, 6.556], [3.021, 6.167, 7.862], [3.224, 1.383, 12.322], [8.907, 3.774, 10.9], [4.946, 8.508, 10.439], [6.987, 1.303, 12.384], [5.586, 7.72, 11.694], [8.528, 1.962, 14.512], [7.036, 5.517, 11.31], [2.45, 4.68, 5.653], [6.457, 4.384, 7.885], [3.416, 8.642, 6.117], [3.221, 0.674, 7.296], [8.34, 5.754, 9.082], [1.993, 8.897, 6.913], [6.089, 3.212, 6.833], [0.171, 7.377, 13.923], [8.752, 9.887, 7.178], [2.376, 6.126, 6.347], [6.188, 8.374, 7.668], [5.011, 3.895, 5.83], [3.777, 1.63, 9.76], [2.913, 5.34, 11.923], [4.285, 1.027, 11.167], [9.232, 0.253, 5.878], [8.522, 5.343, 10.653], [1.76, 7.006, 14.315], [0.744, 7.982, 7.439], [3.233, 3.182, 7.648], [9.786, 8.64, 7.35], [1.125, 7.548, 8.975], [7.53, 5.58, 7.672], [8.826, 3.444, 6.457], [0.48, 1.343, 7.496], [0.002, 1.269, 5.936], [3.533, 9.895, 5.086], [2.316, 5.625, 10.446], [3.462, 3.5, 6.049], [7.404, 2.807, 5.986], [4.726, 8.61, 7.05], [8.807, 0.345, 8.497], [3.287, 2.171, 5.142], [4.528, 5.304, 11.911], [3.953, 1.818, 8.197], [10.41, 2.202, 12.547], [2.821, 0.724, 5.689], [2.423, 3.91, 12.475], [9.991, 2.781, 5.529], [5.696, 1.732, 11.536], [9.069, 2.975, 7.999], [5.864, 6.195, 12.146], [6.768, 6.92, 7.25], [9.789, 1.638, 8.556], [0.836, 6.633, 6.509], [2.965, 2.625, 13.341], [7.237, 9.408, 7.004], [4.498, 9.947, 10.996], [10.38, 1.834, 10.014], [9.054, 0.456, 14.634], [3.229, 7.18, 5.436], [1.272, 0.677, 5.175], [9.588, 6.306, 11.381], [8.093, 8.182, 14.831], [6.066, 8.597, 9.269], [2.65, 8.162, 15.083], [0.916, 5.489, 18.947], [8.821, 2.013, 19.265], [10.029, 5.482, 22.864], [1.972, 5.488, 22.904], [7.54, 3.74, 21.096], [6.814, 9.763, 15.284], [0.824, 0.232, 22.484], [10.488, 9.138, 15.808], [10.066, 3.732, 20.907], [1.973, 8.981, 22.904], [5.287, 8.669, 15.306], [4.774, 5.494, 22.845], [2.14, 2.097, 17.413], [3.404, 8.986, 21.369], [10.197, 3.808, 18.836], [2.346, 5.479, 17.435], [4.053, 8.977, 19.114], [4.775, 1.993, 22.847], [1.02, 9.371, 18.665], [10.066, 7.234, 20.908], [4.815, 7.238, 20.887], [3.51, 1.974, 19.102], [3.24, 0.294, 17.133], [8.657, 5.49, 21.392], [0.73, 0.715, 16.735], [8.656, 1.99, 21.391], [0.824, 7.234, 22.486], [7.542, 7.242, 21.096], [6.065, 0.242, 22.479], [4.774, 8.991, 22.843], [1.768, 9.333, 16.772], [0.826, 3.733, 22.486], [2.286, 0.234, 21.086], [4.814, 3.737, 20.891], [9.106, 8.959, 19.283], [6.021, 1.946, 19.072], [3.568, 5.475, 19.168], [6.066, 3.741, 22.479], [0.938, 3.85, 17.065], [1.675, 7.415, 17.517], [7.214, 5.491, 22.908], [7.367, 2.169, 15.614], [2.288, 3.737, 21.089], [10.029, 8.99, 22.863], [7.627, 6.044, 17.868], [8.753, 3.856, 17.395], [1.976, 1.983, 22.903], [6.616, 7.718, 17.994], [6.066, 7.241, 22.476], [8.912, 5.552, 19.356], [1.636, 5.746, 15.355], [4.889, 7.144, 18.714], [7.464, 1.97, 17.67], [6.083, 3.55, 17.13], [3.406, 1.986, 21.372], [7.217, 1.993, 22.914], [7.538, 0.243, 21.097], [4.88, 3.707, 18.75], [7.214, 8.993, 22.909], [3.404, 5.489, 21.371], [4.743, 0.323, 18.59], [2.286, 7.237, 21.084], [8.656, 8.992, 21.39], [6.067, 5.384, 18.97], [3.488, 3.717, 17.173], [6.146, 0.263, 17.1], [4.813, 0.24, 20.89], [10.034, 1.983, 22.86], [10.064, 0.23, 20.904], [0.013, 7.422, 18.823], [10.061, 0.271, 18.784], [8.77, 5.785, 13.834], [7.547, 6.631, 14.517], [7.406, 5.658, 15.88], [6.622, 0.169, 13.485], [9.797, 2.922, 14.825], [4.34, 3.018, 14.103], [5.974, 4.027, 14.99], [9.662, 8.289, 14.864], [4.127, 6.668, 16.81], [0.466, 2.369, 13.898], [9.869, 0.122, 15.995], [7.553, 2.599, 13.307], [8.788, 0.402, 17.194], [4.158, 7.759, 15.671], [0.851, 2.05, 18.937], [9.864, 5.05, 15.632], [9.682, 6.51, 12.839], [9.512, 6.76, 17.172]]}, "structure_after_r2SCAN": {"cell_angstrom": [10.5, 10.5, 28.0], "elements": "Si O O O O O Si O O O O O Si Si O Si O O O Si O O O Si O Si Si Si O O Si Si O Si Si Si O O O Si Si O Si O O Si O O O O O Si O Si O O O O Si O Si O Si O O O O O O O O O O O O O O O Hf Hf O O O O O Hf Hf Hf Hf O O O O O O O Hf O Hf Hf O Hf O Hf Hf O O O O O Hf O O O O O O Hf O O O Hf O O Hf Hf O Hf O O Hf O Hf Hf O Hf O O O O O O Hf Hf O Be O O O O Th Be O Be Be O O Be O Th Be O", "tags": "110111110011111110000100100001110110001000001000001010101010001011100111111222121221212111212211212222212221112112122112121111122212212211122211111111111111111111", "positions_angstrom": [[9.472, 2.347, 11.282], [2.446, 6.666, 12.936], [5.498, 1.942, 7.656], [6.1, 6.262, 13.762], [8.242, 1.236, 11.41], [3.624, 7.81, 9.857], [2.512, 6.79, 9.287], [1.808, 2.398, 14.486], [8.62, 5.064, 6.556], [3.021, 6.167, 7.862], [3.209, 1.488, 12.344], [8.915, 3.833, 10.925], [4.92, 8.574, 10.428], [6.949, 1.41, 12.368], [5.566, 7.78, 11.678], [8.338, 2.256, 14.567], [7.043, 5.59, 11.345], [2.45, 4.68, 5.653], [6.457, 4.384, 7.885], [3.416, 8.642, 6.117], [3.221, 0.674, 7.296], [8.322, 5.77, 9.088], [1.993, 8.897, 6.913], [6.089, 3.212, 6.833], [0.146, 7.577, 13.9], [8.752, 9.887, 7.178], [2.376, 6.126, 6.347], [6.188, 8.374, 7.668], [5.011, 3.895, 5.83], [3.738, 1.651, 9.758], [2.891, 5.436, 11.932], [4.254, 1.088, 11.174], [9.232, 0.253, 5.878], [8.522, 5.394, 10.662], [1.724, 7.181, 14.283], [0.744, 7.982, 7.439], [3.233, 3.182, 7.648], [9.786, 8.64, 7.35], [1.116, 7.561, 8.974], [7.53, 5.58, 7.672], [8.826, 3.444, 6.457], [0.48, 1.343, 7.496], [0.002, 1.269, 5.936], [3.533, 9.895, 5.086], [2.304, 5.677, 10.452], [3.462, 3.5, 6.049], [7.404, 2.807, 5.986], [4.726, 8.61, 7.05], [8.807, 0.345, 8.497], [3.287, 2.171, 5.142], [4.504, 5.376, 11.919], [3.953, 1.818, 8.197], [10.409, 2.245, 12.553], [2.821, 0.724, 5.689], [2.383, 4.031, 12.532], [9.991, 2.781, 5.529], [5.67, 1.802, 11.484], [9.069, 2.975, 7.999], [5.844, 6.263, 12.142], [6.768, 6.92, 7.25], [9.789, 1.638, 8.556], [0.836, 6.633, 6.509], [2.936, 2.728, 13.367], [7.237, 9.408, 7.004], [4.456, 10.0, 11.018], [10.36, 1.857, 10.02], [8.766, 0.718, 14.799], [3.229, 7.18, 5.436], [1.272, 0.677, 5.175], [9.597, 6.382, 11.352], [8.039, 8.347, 14.778], [6.047, 8.644, 9.263], [2.576, 8.351, 15.072], [0.878, 5.754, 18.992], [8.768, 2.288, 19.312], [9.967, 5.744, 22.897], [1.91, 5.75, 22.936], [7.478, 4.001, 21.128], [6.758, 9.902, 15.244], [0.762, 0.494, 22.517], [10.372, 9.391, 15.781], [10.005, 3.993, 20.94], [1.911, 9.243, 22.936], [5.201, 8.85, 15.337], [4.712, 5.756, 22.878], [2.102, 2.328, 17.372], [3.343, 9.248, 21.402], [10.221, 4.052, 18.876], [2.295, 5.75, 17.45], [4.084, 9.228, 19.11], [4.713, 2.255, 22.88], [0.937, 9.588, 18.618], [10.004, 7.495, 20.94], [4.753, 7.5, 20.92], [3.461, 2.256, 19.085], [3.181, 0.511, 17.133], [8.595, 5.751, 21.424], [0.685, 0.964, 16.696], [8.595, 2.251, 21.424], [0.763, 7.496, 22.519], [7.48, 7.503, 21.129], [6.003, 0.503, 22.512], [4.712, 9.253, 22.876], [1.673, 9.569, 16.726], [0.764, 3.995, 22.519], [2.224, 0.496, 21.118], [4.752, 3.999, 20.924], [9.034, 9.215, 19.316], [5.962, 2.203, 19.032], [3.507, 5.714, 19.166], [6.005, 4.002, 22.511], [0.992, 4.098, 17.113], [1.554, 7.63, 17.469], [7.152, 5.753, 22.941], [7.23, 2.699, 15.67], [2.227, 3.999, 21.122], [9.968, 9.252, 22.896], [7.504, 5.98, 17.89], [8.826, 4.069, 17.411], [1.914, 2.245, 22.936], [6.595, 7.761, 17.893], [6.005, 7.503, 22.509], [8.865, 5.777, 19.383], [1.605, 5.929, 15.334], [4.901, 7.378, 18.741], [7.452, 2.243, 17.691], [6.271, 4.13, 17.41], [3.344, 2.248, 21.404], [7.155, 2.255, 22.946], [7.476, 0.505, 21.13], [4.844, 3.991, 18.832], [7.152, 9.254, 22.942], [3.343, 5.75, 21.404], [4.697, 0.576, 18.543], [2.224, 7.498, 21.117], [8.594, 9.254, 21.423], [6.002, 5.69, 19.258], [3.621, 3.969, 17.068], [6.126, 0.534, 17.061], [4.751, 0.501, 20.923], [9.972, 2.245, 22.893], [10.003, 0.492, 20.937], [-0.131, 7.628, 18.797], [10.025, 0.51, 18.838], [8.746, 5.992, 13.795], [7.505, 6.764, 14.493], [7.379, 5.816, 15.828], [6.528, 0.276, 13.461], [9.714, 3.101, 14.802], [4.308, 3.124, 14.137], [5.58, 4.436, 15.252], [9.6, 8.494, 14.826], [4.088, 6.841, 16.798], [0.393, 2.496, 13.914], [9.76, 0.373, 16.034], [7.47, 2.708, 13.265], [8.763, 0.695, 17.28], [4.067, 7.956, 15.673], [0.822, 2.266, 18.925], [9.799, 5.254, 15.596], [9.657, 6.69, 12.792], [9.398, 6.894, 17.181]]}, "run_times": ["melt and quench of 2 cells with the learned potential PET-MAD, 64 runs (162 atoms): 2,350 to 7,315 s each on 4 vCPUs (AMD EPYC, Intel Xeon).", "r²SCAN relaxation, 128 runs (162 atoms): 141 to 1,270 s each on 16 vCPUs (AMD EPYC, Intel Xeon).", "HSE06 single point, 4 runs (162 atoms): 645 to 1,052 s each on 16 vCPUs (AMD EPYC, Intel Xeon)."]}